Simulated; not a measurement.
{"formula": "SrMnNiP2", "space_group": "I-4m2", "property": "surface energy and work function", "of": {"face": "(1 0 3)", "terminations": ["Mn, with P at 0.52 Å beneath it as cut", "Ni, with P at 0.52 Å beneath it as cut"]}, "method": {"name": "r²SCAN on a slab", "program": "dft", "known_error": "In our r²SCAN tests on four faces of Fe and Ni, work functions were 0.25 to 1.0 eV too low, and Fe's mean surface energy matched measurement; other magnets' are untested."}, "notes": ["The slab was started in the crystal's magnetic order, and no other was tried at the face.", "The surface stress is rough: in our test on one face of a metal, it went from 0.8 to 1.9 N/m with the mesh and the thickness.", "The moments are sizes, for each element's outermost atoms, however deep those lie. Each is within a sphere whose radius is about 0.4 of its atom's shortest bond, so a change in that bond at the face changes the value by that alone.", "The cut breaks 12.4 Sr–P (3.25 Å), 6.2 Mn–Ni (2.75 Å), 3.1 Mn–P (2.30 Å) and 3.1 Ni–P (2.30 Å) bonds per nm², for the two new faces together.", "The slab's two sides differ, so its energy and stress are their means, and any pair of numbers is in the order of the terminations.", "The slab is bare and stoichiometric. A learned potential (PET-OMat) chose its cut and starting positions, from which r²SCAN relaxed it, with its middle held. A reconstruction may have been missed, and no other thickness was tried.", "The remaining notes are on the crystal's structure and ground state.", "r²SCAN can give a metal moments that are too large, or that the real one lacks, and can choose the wrong order."], "caution": "Some of these results are doubtful; see the notes after them.", "values": {"mean_surface_energy_J_per_m2": 0.76, "work_function_eV": [3.21, 3.87], "mean_tensile_surface_stress_averaged_over_directions_N_per_m": 0.8, "outer_atoms_move_out_from_slab_middle_A": [{"Mn": -0.08}, {"Ni": -0.42}], "moment_within_spheres_of_topmost_atoms_μB": [{"Mn": 3.68}, {"Mn": 3.03}], "their_moment_within_spheres_in_the_crystal_μB": [{"Mn": 3.16}, {"Mn": 3.16}]}, "structure": {"cell": {"a": 3.894, "c": 11.815}, "sites": [["Sr", "2a", 0, 0, 0], ["Mn", "2c", 0, 0.5, 0.25], ["Ni", "2d", 0, 0.5, 0.75], ["P", "4e", 0, 0, 0.3542]], "relaxed_in": "r²SCAN", "starting_structure": "a calculated one from the Open Quantum Materials Database", "slab": {"atoms": 20, "thickness_A": 11.1, "surface_cell": {"a": 3.89, "b": 8.53, "gamma": 103.2}}}, "ground_state": {"method": "r²SCAN", "program": "dft", "energy_above_hull_meV_per_atom": 38, "magnetic_order": "ferromagnetic"}, "notes_on_the_results": {"notes": ["Those differ slightly, which adds to the error of any difference between the runs, and can by itself fail a check."]}, "run_times": {"this_property": ["The learned potential PET-OMat, first guess at the structure, which DFT may not use (5 atoms): 15 s on 4 vCPUs (AMD EPYC).", "The learned potential PET-OMat, screening and relaxations of candidate slabs, 3 runs (at most 96 atoms): from 32 s (1 face) to 1.7 min (12 faces) on 16 vCPUs (AMD EPYC), summing to 2.9 min.", "r²SCAN relaxation in a fixed cell, 4 runs (spin-polarised, cell with vacuum): from 54 s (20 atoms, 49 k-points, 5 steps) to 2.3 min (30 atoms, 30 k-points, 6 steps) on 16 vCPUs, summing to 5.4 min.", "r²SCAN single point (20 atoms, 100 k-points, spin-polarised, cell with vacuum): 94 s on 16 vCPUs (AMD EPYC).", "r²SCAN single point, 7 runs (spin-polarised): from 36 s (10 atoms, 1,100 k-points) to 2.8 min (30 atoms, 63 k-points, cell with vacuum) on 16 vCPUs, summing to 8.4 min.", "Together these used 4.9 vCPU-hours.", "These runs were for 4 cuts of its faces together."]}}